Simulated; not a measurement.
{"formula": "C10H12N2O6SZn", "space_group": "C2/c", "property": "band gap under pressure", "method": {"name": "r²SCAN+rVV10, from cells of slightly less and more volume with the shape and atoms relaxed, at 0 K", "program": "dft", "known_error": "In our tests of r²SCAN on nine mostly stiff crystals without moments, the gap's dE/d ln V was on average 1.0 eV from the measured one and its dE/dP 7 meV per GPa, though a soft crystal's error per GPa can be many times that."}, "notes": ["Its molecules, chains or layers are only weakly bound to one another, so the modulus, and any slope per GPa, is rough.", "The remaining notes are on the crystal's structure and ground state.", "The gap in r²SCAN+rVV10 is typically 20 to 30% too narrow, by our tests."], "caution": "Some of these results are doubtful; see the notes after them.", "structure": {"cell": {"a": 15.142, "b": 12.583, "c": 6.641, "beta": 104.01}, "sites": [["N", "8f", 0.0896, 0.1452, 0.2775], ["H", "8f", 0.069, 0.1212, 0.7697], ["H", "8f", 0.0979, 0.3963, 0.1046], ["H", "8f", 0.0896, 0.4552, 0.3042], ["H", "8f", 0.2069, 0.2322, 0.3148], ["H", "8f", 0.1922, 0.4264, 0.6557], ["H", "8f", 0.2362, 0.1071, 0.8256], ["Zn", "4e", 0, 0.2738, 0.25], ["C", "8f", 0.05, 0.0491, 0.2657], ["C", "8f", 0.1013, 0.044, 0.7824], ["C", "8f", 0.1797, 0.1522, 0.3064], ["C", "8f", 0.1948, 0.0361, 0.8126], ["C", "8f", 0.2353, 0.0636, 0.3246], ["O", "8f", 0.0266, 0.2772, 0.5922], ["O", "8f", 0.078, 0.4134, 0.8539], ["O", "8f", 0.1009, 0.3841, 0.2538], ["S", "4e", 0, 0.6554, 0.25]], "relaxed_in": "r²SCAN+rVV10", "starting_structure": "a measured one from the Crystallography Open Database"}, "values": {"gap_slope_with_pressure_meV_per_GPa": -19.8, "gap_slope_with_log_volume_eV": 0.41, "least_direct_gap_slope_with_log_volume_eV": 0.41, "hydrostatic_bulk_modulus_GPa": 20.6}, "ground_state": {"method": "r²SCAN+rVV10", "program": "dft", "energy_above_hull_meV_per_atom": 180, "band_gap_eV": 3.25, "magnetic_order": "none"}, "notes_on_the_results": {"notes": ["With 2% less and more volume (steps of 0.02 in ln V), and the shape and atoms relaxed, the pressure changes by +0.44 and −0.38 GPa, which is a bulk modulus of 20.6 GPa. Each 1% of volume changes a by 0.41%, b by 0.18% and c by 0.21%, and the angles too.", "The r²SCAN+rVV10 gap changes by −7 meV when squeezed and by +9 meV when stretched, so dE/d ln V is 0.41 eV and dE/dP is −19.8 meV per GPa.", "The least direct gap changes by −7 meV when squeezed and by +9 meV when stretched, so its dE/d ln V is 0.41 eV and its dE/dP is −19.9 meV per GPa.", "A slope of under 1 eV in the volume is within the method's error, so even its sign is unsure."]}, "run_times": {"this_property": ["r²SCAN+rVV10 relaxation in a fixed cell, 9 runs (64 atoms, 75 k-points): from 17 s (1 step) to 73 s (8 steps) on 16 vCPUs (AMD EPYC), summing to 7.4 min.", "r²SCAN+rVV10 single point with band energies, 3 runs (64 atoms, 18 k-points, bands at 43 k-points): 19 to 24 s each on 16 vCPUs (AMD EPYC), summing to 64 s.", "Together these used 2.3 vCPU-hours."]}}